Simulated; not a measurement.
{"material": "amorphous Si₇₀Y₃₀ oxide", "nominal_atomic_percent": {"O": 64.91, "Si": 24.56, "Y": 10.53}, "how_its_cells_were_made": "The learned potential PET-MAD-S 1.6 cooled 6 melts of about 98 atoms (starting temperature 4000 to 4400 K) at 87 to 96 K/ps, with its pressure corrected to DFT's, to 45% of their starting temperature, and then to 300 K in a few ps. VASP, in r²SCAN+rVV10 without spin, then relaxed each glass's atoms and volume at 0 K. Springs kept the hot anions from pairing. So fast a quench leaves more disorder than a real glass has, and the composition may really crystallise or unmix.", "cell": "Number 1 of 6. One cell's values scatter about the glass's.", "atoms_in_the_cell": {"O": 63, "Si": 24, "Y": 10}, "structure": {"method": "A learned potential's quench, last relaxed in r²SCAN+rVV10 by our DFT code.", "cubic_cell_side_angstrom": 11.052, "positions_angstrom": {"O": [[5.59, 10.24, 3.84], [3.13, 9.2, 5.31], [4.66, 1.83, 10.45], [1.76, 7.8, 0.67], [8.49, 3.33, 7.17], [10.11, 0.79, 3.8], [3.24, 1.23, 1.49], [6.53, 5.96, 3.39], [2.58, 4.02, 0.72], [2.13, 7.57, 3.55], [4.95, 3.17, 1.6], [10.38, 7.11, 4.97], [7.01, 6.0, 7.6], [5.34, 0.28, 8.5], [10.41, 3.93, 5.38], [8.04, 3.9, 2.54], [7.72, 7.7, 4.86], [6.26, 8.5, 9.78], [9.64, 5.72, 7.42], [4.5, 7.09, 4.73], [6.48, 9.42, 6.52], [8.64, 8.23, 7.26], [3.46, 9.61, 1.84], [4.2, 5.05, 7.34], [3.58, 1.31, 4.57], [9.87, 9.31, 2.98], [8.29, 5.3, 5.3], [0.6, 3.2, 10.16], [8.51, 6.82, 9.55], [2.49, 4.94, 9.28], [7.36, 6.07, 0.89], [8.76, 10.09, 5.26], [2.65, 3.4, 5.87], [0.98, 10.85, 5.22], [3.57, 9.26, 9.91], [10.87, 11.04, 8.97], [6.89, 1.2, 6.48], [6.56, 2.66, 8.74], [3.05, 3.72, 3.3], [5.8, 0.56, 1.45], [7.88, 0.07, 2.9], [0.61, 5.65, 10.9], [8.48, 0.96, 8.52], [2.24, 6.75, 6.1], [2.87, 10.91, 7.19], [10.31, 7.72, 0.63], [4.33, 7.75, 0.42], [5.32, 3.6, 5.66], [1.89, 10.29, 0.2], [1.25, 10.94, 2.65], [8.62, 10.11, 10.17], [10.65, 3.23, 1.51], [0.68, 7.85, 9.29], [6.67, 9.05, 1.75], [9.78, 1.38, 10.91], [4.09, 2.47, 7.87], [5.11, 4.81, 9.89], [1.14, 2.2, 4.03], [4.17, 5.7, 2.01], [9.06, 6.3, 2.93], [9.03, 3.81, 10.41], [1.04, 9.12, 7.01], [4.16, 7.03, 8.86]], "Si": [[8.92, 6.63, 4.53], [9.12, 10.5, 3.71], [7.65, 5.43, 2.36], [3.7, 4.21, 1.89], [5.13, 1.81, 8.92], [4.06, 3.56, 6.66], [10.25, 2.96, 11.02], [2.99, 8.85, 0.43], [4.74, 8.07, 9.92], [9.3, 4.46, 6.35], [7.61, 2.04, 7.61], [2.71, 2.64, 4.43], [0.51, 7.26, 10.77], [2.03, 10.05, 6.14], [9.53, 0.35, 9.71], [4.73, 1.69, 1.0], [1.61, 4.41, 10.55], [4.01, 5.4, 8.93], [6.41, 10.49, 2.5], [7.87, 8.92, 5.92], [2.46, 10.9, 1.6], [0.7, 0.66, 3.94], [2.96, 7.57, 4.93], [8.37, 6.74, 7.97]], "Y": [[5.93, 5.65, 5.59], [4.99, 0.12, 5.75], [7.05, 10.13, 8.54], [0.48, 7.09, 7.09], [9.82, 3.08, 3.37], [8.17, 8.21, 0.27], [1.63, 10.09, 8.94], [7.27, 4.86, 10.01], [0.16, 7.69, 2.76], [5.07, 7.48, 2.59]]}}, "density": {"method": "The volume that VASP's r²SCAN+rVV10 gave after the learned potential's quench.", "known_error": "It was 4% from the measured density (root mean square) in 45 oxide glasses and dense films.", "g_per_cm3": 3.16}, "thermal_conductivity": {"method": "Calculated by the harmonic theory of Allen and Feldman, in r²SCAN+rVV10 without spin, by our plane-wave PAW DFT code. That relaxed the cell's atoms again at its volume, to 0.003 eV/Å, and found its force constants by perturbation theory, at 500 eV and Γ. They were interpolated to 4×4×4 wavevectors, with the long-ranged forces of the Born charges. A mode's diffusivity sums its couplings to the others by the heat flux, and we gave that sum's delta function a Gaussian's standard deviation of 1.4 meV, which is four spacings of the lower half of the modes. The modes have Bose–Einstein statistics, and the structure is frozen at every temperature. Anharmonicity, the long free paths of sound waves, any electrons' heat and a film's interfaces are left out.", "known_error": "It usually reads low, and it failed its check on films. For about 55 bulk oxide glasses at room temperature, it gave a median 0.8 of the measured value, and 0.65 to 1.1 for eight in ten. About a quarter of those were measured as diffusivities, which we multiplied by our own heat capacities. For 19 oxide and nitride films the median was 0.8 too, but that range was 0.5 to 1.6, and it predicted the changes between one laboratory's films no better than assuming none. In–Zn and In–Ga–Zn oxides read 0.45 to 0.75, and no oxide of Hf or Zr could be checked. Other temperatures are nearly unchecked, and the cold values can be much lower still, as Si₃N₄'s was at 100 K.", "at_300_k_w_per_m_k": 0.717, "along_x_y_and_z_at_300_k_w_per_m_k": [0.682, 0.681, 0.788], "by_temperature_w_per_m_k": {"100 K": 0.394, "150 K": 0.522, "200 K": 0.608, "250 K": 0.67, "300 K": 0.717, "400 K": 0.782, "500 K": 0.823, "600 K": 0.851}}, "dielectric_response": {"method": "Perturbation theory in r²SCAN+rVV10 by our DFT code, on a shifted 2×2×2 mesh, with the ions' part from the harmonic modes at Γ. One soft mode can dominate that part in a cell.", "known_error": "These weren't themselves checked against measurements. In 356 oxide cells both constants were a median 2% above those of a method in VASP, whose static constant erred by about 25% against measured oxides. That one was 1.6 to 1.8 times too high for five of nine films with much La or Zr, and only 0.4 to 0.6 of the four highest measured constants, those of Nb₂O₅, SrTa₂O₆, LaLuO₃ and a bismuth borate.", "electronic_dielectric_constant": 2.66, "static_dielectric_constant": 8.01, "mean_born_charges_e": {"O": -1.8, "Si": 3.23, "Y": 3.61}}, "run_times": ["r²SCAN+rVV10 relaxation, perturbation theory with a field and Allen–Feldman sums in our DFT code (97 atoms): 444 s on 16 vCPUs (AMD EPYC)."]}